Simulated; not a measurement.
{"formula": "C2H9NO6P2", "space_group": "P-1", "property": "electronic permittivity and Born charges", "method": {"name": "HSE06 perturbation theory, with the ions held, on the structure from r²SCAN+rVV10", "program": "dft", "known_error": "In our tests of HSE06 on 19 crystals without moments, the electronic permittivity was typically 2% from the measured one, and at worst 35% too low, but no tested crystal was molecular or hydrogen-bonded."}, "notes": ["The indices and the reflectance, at normal incidence, hold well below the gap and above the vibrations, and the polarisability is by Clausius and Mossotti's relation. A single permittivity is a mean over directions, and the single index and the reflectance follow from the mean electronic permittivity. The principal indices are listed lowest first, and the birefringence is their spread.", "Tensors have x along a and y in the plane of a and b, and a Born tensor is that of the atom at its site's listed position, with a row for each direction of the field. An element's sites are numbered in the structure's order.", "The remaining notes are on the crystal's structure and ground state.", "The gap in r²SCAN+rVV10 is typically 20 to 30% too narrow, by our tests."], "caution": "Some of these results are doubtful; see the notes after them.", "structure": {"cell": {"a": 5.51, "b": 5.865, "c": 11.196, "alpha": 83.16, "beta": 82.23, "gamma": 76.93}, "sites": [["C", "2i", 0.1104, 0.8265, 0.6396], ["C", "2i", 0.2004, 0.6448, 0.7425], ["H", "1a", 0, 0, 0], ["H", "1e", 0.5, 0.5, 0], ["H", "2i", 0.0352, 0.3953, 0.8621], ["H", "2i", 0.0524, 0.0443, 0.3267], ["H", "2i", 0.0585, 0.7421, 0.5678], ["H", "2i", 0.0633, 0.5517, 0.2752], ["H", "2i", 0.1695, 0.3561, 0.1774], ["H", "2i", 0.2585, 0.9181, 0.6023], ["H", "2i", 0.338, 0.3536, 0.5138], ["H", "2i", 0.4543, 0.9288, 0.1956], ["P", "2i", 0.2852, 0.7785, 0.8684], ["P", "2i", 0.4631, 0.4199, 0.6812], ["O", "2i", 0.075, 0.9924, 0.8942], ["O", "2i", 0.2933, 0.5894, 0.9749], ["O", "2i", 0.3391, 0.2846, 0.6029], ["O", "2i", 0.3368, 0.4668, 0.3889], ["O", "2i", 0.4427, 0.7457, 0.2108], ["O", "2i", 0.4624, 0.1579, 0.1742], ["N", "2i", 0.0091, 0.4772, 0.2073]], "relaxed_in": "r²SCAN+rVV10", "starting_structure": "a measured one from the Crystallography Open Database"}, "values": {"electronic_permittivity": 2.48, "refractive_index": 1.57, "principal_refractive_indices": [1.554, 1.581, 1.589], "birefringence": 0.035, "reflectance_below_the_gap": 0.05, "electronic_polarisability_Å3_per_formula_unit": 13.7, "electronic_permittivity_tensor": [[2.45, -0.03, -0.03], [-0.03, 2.49, -0.03], [-0.03, -0.03, 2.5]], "born_charges_e": [{"site": "C1", "mean": -0.1, "tensor": [[-0.14, -0.11, 0.12], [0.04, -0.11, -0.01], [-0.01, -0.03, -0.05]]}, {"site": "C2", "mean": -0.29, "tensor": [[0.01, 0.21, -0.18], [0.2, -0.42, -0.22], [-0.13, -0.27, -0.47]]}, {"site": "H1", "mean": 1.17, "tensor": [[0.5, -0.22, -0.95], [-0.34, 0.52, 1.23], [-0.59, 0.38, 2.51]]}, {"site": "H2", "mean": 1.13, "tensor": [[1.79, -0.77, 0.52], [-1.21, 0.88, -0.42], [1.21, -0.61, 0.72]]}, {"site": "H3", "mean": 0.43, "tensor": [[0.31, 0.02, -0.07], [0.01, 0.53, -0.09], [-0.05, -0.06, 0.45]]}, {"site": "H4", "mean": 0.06, "tensor": [[0.08, 0.1, 0.02], [0.09, 0.03, 0.01], [0, 0, 0.06]]}, {"site": "H5", "mean": 0.05, "tensor": [[0.11, -0.04, -0.1], [-0.03, 0.03, -0.03], [-0.11, -0.03, -0.01]]}, {"site": "H6", "mean": 0.45, "tensor": [[0.64, -0.02, 0.27], [0.02, 0.31, 0.06], [0.15, 0.04, 0.4]]}, {"site": "H7", "mean": 0.61, "tensor": [[0.95, -0.58, -0.1], [-0.36, 0.55, 0.08], [-0.1, 0.13, 0.33]]}, {"site": "H8", "mean": 0.12, "tensor": [[0.03, 0.03, 0.03], [0.01, 0.22, 0.04], [0.04, 0.03, 0.09]]}, {"site": "H9", "mean": 0.92, "tensor": [[0.34, 0.04, -0.06], [0.01, 0.38, -0.25], [0.04, -0.5, 2.06]]}, {"site": "H10", "mean": 1.12, "tensor": [[0.49, 0.6, -0.14], [0.56, 2.45, -0.47], [-0.18, -0.75, 0.44]]}, {"site": "P1", "mean": 3.08, "tensor": [[2.96, -0.22, 0.04], [0.14, 3.18, -0.09], [-0.32, 0.14, 3.1]]}, {"site": "P2", "mean": 2.92, "tensor": [[2.73, 0.03, -0.14], [-0.28, 2.93, -0.31], [-0.14, 0.12, 3.09]]}, {"site": "O1", "mean": -1.74, "tensor": [[-1.24, 0.53, 0.56], [0.55, -1.88, -0.87], [0.51, -0.55, -2.1]]}, {"site": "O2", "mean": -1.69, "tensor": [[-1.61, 0.46, -0.4], [0.54, -1.52, 0.69], [-0.53, 0.73, -1.93]]}, {"site": "O3", "mean": -1.48, "tensor": [[-1.05, -0.26, -0.18], [-0.23, -1.23, -0.18], [-0.39, -0.24, -2.17]]}, {"site": "O4", "mean": -1.58, "tensor": [[-1.69, -0.16, 0.35], [-0.16, -1.02, 0.22], [0.4, 0.34, -2.04]]}, {"site": "O5", "mean": -1.61, "tensor": [[-0.99, -0.07, -0.05], [0.07, -2.49, 0.81], [-0.07, 0.78, -1.36]]}, {"site": "O6", "mean": -1.76, "tensor": [[-2.18, -0.27, 0.25], [-0.46, -2.06, 0.24], [0.46, 0.29, -1.04]]}, {"site": "N", "mean": -0.65, "tensor": [[-0.89, 0.21, 0], [0.07, -0.58, -0.05], [0.13, -0.07, -0.49]]}]}, "ground_state": {"method": "r²SCAN+rVV10", "program": "dft", "energy_above_hull_meV_per_atom": 76, "magnetic_order": "none"}, "notes_on_the_results": {"notes": ["Light that passes straight through the layers has indices of 1.559 and 1.583, which differ by 0.024.", "The structure's stability wasn't tested in HSE06. In r²SCAN+rVV10 a vibration at Γ is imaginary, at 738i cm⁻¹."]}, "run_times": {"this_property": ["HSE06 single point (40 atoms, 8 k-points): 18 s on 16 vCPUs (Intel Xeon).", "HSE06 DFPT permittivity and Born charges with their ground state (40 atoms, 8 k-points, further k-points of its own for the field's response): 1.8 min on 16 vCPUs (Intel Xeon).", "Together these used 34 vCPU-minutes."]}}